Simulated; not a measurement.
{"material": "amorphous SiO₂/largely crystalline HfO₂ with an oxide layer of 75% Ge and 25% Gd", "family": "dipole layers between amorphous silica and largely crystalline hafnia", "design": {"dopant": "Gd", "codopant": "Ge", "share": 75}, "added_cations_1e14_per_cm2": {"Gd": 1.81, "Ge": 5.44}, "method": "Learned potentials made this structure. NEP89 quenched the two films, and PET-MAD relaxed them, and then, with every mass set to 25 u, melted the middle of the stack at 5000 K, held it at 3200 K for 4.5 ps, cooled it to 1400 K in 9 ps and then to 100 K, and relaxed it. r²SCAN in VASP at 420 eV (PAW, Γ point, dipole correction) then relaxed it for up to 12 steps, towards 0.12 eV/Å. Atoms tagged 0 stayed where the potentials put them, and those tagged 2 moved as one body. A threshold shift is the vacuum step of a blank, which is the same stack with a layer of HfO₂, less this stack's. The learned potential is poor for open 4f shells, so it melted Y in place of Gd, and only the DFT relaxation tells the two apart. There Gd is trivalent, with its 4f electrons held in the core, so their levels are left out of the gap. Our DFT code has no PAW file of Eu, Gd or Yb with 4f in the core, so VASP calculated these cells. The undoped ones are our DFT code's.", "check_against_measurements": "This method missed its check: for six elements, differences between mean shifts were 0.32 V off, where 0.25 was allowed and predicting no change gives 0.44. That supports a large change's direction, and not its size. The other quantities are unchecked. Measured with Gd alone, in other stacks: about −0.35 V from a cap of unknown dose, though +0.11 V without the gate's silicon overlayer (Caraveo-Frescas et al., Applied Physics Letters, 2012). No measured shift was compared for Ge.", "limits": "There is no silicon channel, gate metal or fixed charge, and the layer was put at the interface by hand. The potentials have no explicit long-range electrostatics. PET-MAD's energies favour large dipoles more than r²SCAN's do, so it probably exaggerates differences between layers. The slab's free faces can set its gap. The melt's height is fixed by an assumed volume for each oxide, which the added thickness mostly repeats.", "note": "This is one small glass. Its step scatters from glass to glass by 0.6 to 1.2 V, depending on the layer, so only the mean of many is a prediction. A state's shares are of its weight inside VASP's PAW spheres, and another division would give other shares.", "zero_of_the_shifts": "The blank only adds HfO₂ to HfO₂, which should shift nothing, yet its vacuum step lies 0.26 ± 0.05 V from that of the stack with no layer, for an unknown cause. So the zero of these shifts is unsure by about that much, and those from the blank were mostly more negative than the measured ones. This layer's mean shift is negative from the blank and positive from the stack with no layer, so the calculation doesn't show which way it moves a threshold.", "threshold_shift_of_all_cells_V": {"mean": -0.176, "standard_error": 0.08, "cells": 125, "mean_from_the_stack_with_no_layer": 0.092}, "r2SCAN": {"vacuum_step_hafnia_less_silica_eV": -1.233, "slab_gap_eV": 4.291, "highest_filled_state_shares": {"Si": 0.0, "O": 0.95, "Hf": 0.05, "Ge": 0.0, "Gd": 0.0}, "lowest_empty_state_shares": {"Si": 0.04, "O": 0.44, "Hf": 0.15, "Ge": 0.31, "Gd": 0.06}, "threshold_shift_V": -0.6, "largest_force_left_eV_per_angstrom": 0.126, "dopants": {"Gd": {"effective_coordination_number": 6.11, "oxygen_bond_angstrom": 2.339, "share_of_its_oxygens_on_Si": 0.08, "share_of_its_oxygens_on_Hf": 0.75}, "Ge": {"effective_coordination_number": 3.96, "oxygen_bond_angstrom": 1.757, "share_of_its_oxygens_on_Si": 0.52, "share_of_its_oxygens_on_Hf": 0.29}}, "Si_O_Si_bridges": 40, "oxygens_on_one_Si": 16, "O_O_bonds": 0}, "structure_from_the_learned_potentials": {"cell_angstrom": [10.5, 10.5, 29.0], "elements": "Si O O O O Si O Si O O O O O O O O Si O O O O Si Si O Si Si Si Si O O O O O O O O O Si O O O Si Si O O O Si O Si Si Si Si O O Si O O O O O O O Si Si O O Si Si O Si O O Hf O O O Hf O O Hf O Hf Hf Hf O O O Hf Hf Hf O O O O O O O O O O O Hf O Hf Hf O O O Hf Hf O Hf O Hf O O O O O Hf Hf O O O O O Hf O O O O Hf Hf O Hf O O O O O O O Hf Hf O O Ge O O O O Ge O Ge Ge O Gd Gd O O Ge O O O O Ge O", "tags": "11111001100110100000000001110111011111111100100110011011011010110000000121211111112121121212121212212222112111111121222221222111221221112222122211111111111111111111111", "positions_angstrom": [[1.417, 0.364, 11.58], [10.339, 1.813, 15.734], [8.597, 7.83, 12.768], [0.182, 7.441, 11.112], [4.017, 10.395, 10.274], [8.188, 0.898, 6.693], [1.486, 5.811, 5.044], [4.005, 10.004, 11.854], [5.341, 5.843, 12.429], [5.612, 6.841, 7.041], [10.018, 4.666, 8.304], [8.156, 3.557, 9.422], [1.077, 5.345, 12.327], [2.063, 1.444, 7.664], [8.686, 8.859, 10.316], [3.98, 1.221, 5.716], [5.26, 0.381, 6.286], [0.76, 6.857, 7.36], [5.217, 0.581, 7.887], [10.128, 4.132, 5.797], [8.543, 2.496, 7.02], [6.962, 6.324, 7.839], [1.515, 7.2, 5.954], [6.756, 0.891, 5.881], [4.861, 9.972, 8.995], [5.654, 4.249, 12.548], [9.396, 2.714, 10.089], [10.217, 4.483, 12.541], [9.312, 0.175, 5.719], [8.037, 1.588, 13.912], [1.532, 5.696, 9.651], [6.807, 4.091, 11.438], [3.102, 7.544, 6.167], [3.574, 1.083, 18.426], [4.193, 9.708, 16.432], [2.431, 9.766, 12.222], [6.269, 9.446, 9.607], [3.452, 2.142, 12.568], [1.215, 10.442, 10.016], [10.366, 1.866, 9.078], [7.518, 2.883, 16.242], [10.181, 0.737, 16.88], [1.259, 4.335, 5.758], [4.125, 8.691, 8.302], [6.268, 3.654, 13.931], [7.865, 5.227, 6.974], [2.407, 1.551, 6.034], [8.42, 6.13, 10.692], [1.402, 6.378, 11.108], [0.943, 5.465, 8.181], [9.067, 4.085, 7.053], [7.74, 9.149, 9.023], [0.841, 2.624, 19.989], [0.387, 9.993, 7.583], [9.058, 7.553, 11.223], [9.053, 5.259, 13.368], [1.448, 0.438, 5.338], [8.757, 1.703, 11.207], [6.264, 7.672, 18.128], [7.754, 7.709, 8.272], [2.215, 1.8, 11.533], [8.077, 10.421, 8.038], [7.5, 4.854, 10.206], [6.928, 2.436, 14.817], [0.643, 8.482, 5.401], [5.111, 9.277, 5.962], [0.287, 9.986, 5.96], [4.492, 8.036, 6.845], [2.027, 2.975, 5.3], [0.948, 0.635, 8.585], [1.867, 4.512, 7.261], [2.856, 7.0, 11.416], [8.528, 9.708, 22.417], [8.8, 2.602, 20.097], [4.647, 9.701, 23.903], [5.682, 1.408, 15.122], [10.153, 0.928, 19.835], [2.48, 2.716, 16.621], [0.124, 0.395, 12.593], [1.373, 3.026, 15.138], [6.148, 6.194, 20.193], [4.937, 7.918, 19.875], [0.693, 0.946, 23.514], [2.418, 6.103, 18.547], [7.413, 0.959, 22.134], [8.844, 6.195, 20.313], [9.257, 7.028, 15.652], [5.945, 0.954, 23.528], [7.563, 6.151, 18.743], [3.285, 6.192, 22.423], [3.647, 9.695, 20.3], [1.838, 9.694, 23.942], [8.844, 4.514, 18.329], [4.647, 6.196, 23.905], [3.586, 6.178, 20.3], [1.84, 6.191, 23.942], [1.313, 7.884, 15.07], [7.093, 6.208, 23.956], [1.842, 2.693, 23.941], [0.862, 6.296, 19.971], [4.697, 4.452, 21.94], [0.696, 7.945, 23.518], [4.694, 0.949, 21.942], [0.694, 4.444, 23.517], [2.374, 2.791, 18.572], [6.14, 2.665, 19.855], [4.65, 2.704, 23.897], [6.838, 9.522, 16.404], [7.509, 2.886, 18.278], [10.222, 7.966, 19.813], [10.393, 3.053, 13.363], [4.941, 0.966, 19.837], [3.236, 6.302, 16.58], [10.257, 4.438, 19.779], [9.94, 0.958, 21.93], [3.629, 4.433, 18.459], [9.945, 7.953, 21.935], [4.698, 7.944, 21.945], [9.898, 9.708, 23.888], [5.944, 4.454, 23.53], [8.531, 6.208, 22.423], [0.89, 7.745, 17.803], [7.416, 7.956, 22.137], [7.093, 2.705, 23.95], [7.09, 9.705, 23.947], [8.77, 9.784, 20.195], [5.016, 4.42, 19.872], [6.114, 9.663, 19.784], [2.167, 0.944, 22.126], [9.899, 6.202, 23.896], [1.113, 4.488, 18.258], [8.529, 2.708, 22.419], [3.283, 9.695, 22.424], [0.814, 9.65, 19.854], [7.516, 9.536, 18.368], [3.601, 7.856, 18.421], [9.942, 4.456, 21.934], [2.171, 7.943, 22.133], [7.415, 4.461, 22.139], [2.167, 4.444, 22.128], [3.632, 2.716, 20.342], [9.901, 2.704, 23.89], [5.946, 7.951, 23.532], [3.283, 2.696, 22.419], [6.75, 6.779, 14.806], [6.216, 0.987, 17.972], [4.169, 7.099, 12.536], [4.476, 0.861, 12.593], [8.782, 7.915, 18.34], [10.107, 9.727, 16.308], [6.346, 4.576, 18.223], [2.288, 6.428, 15.144], [4.858, 8.686, 12.273], [9.388, 1.625, 12.836], [8.338, 6.734, 14.145], [6.463, 5.525, 9.159], [2.491, 9.719, 18.315], [5.209, 7.67, 16.131], [8.899, 0.855, 17.969], [3.704, 7.019, 14.219], [5.571, 0.279, 16.423], [0.877, 0.934, 17.994], [2.746, 2.338, 13.972], [10.029, 3.899, 11.031], [1.358, 5.003, 14.92], [0.034, 8.03, 16.261], [4.295, 3.458, 12.145]]}, "structure_after_r2SCAN": {"cell_angstrom": [10.5, 10.5, 29.0], "elements": "Si O O O O Si O Si O O O O O O O O Si O O O O Si Si O Si Si Si Si O O O O O O O O O Si O O O Si Si O O O Si O Si Si Si Si O O Si O O O O O O O Si Si O O Si Si O Si O O Hf O O O Hf O O Hf O Hf Hf Hf O O O Hf Hf Hf O O O O O O O O O O O Hf O Hf Hf O O O Hf Hf O Hf O Hf O O O O O Hf Hf O O O O O Hf O O O O Hf Hf O Hf O O O O O O O Hf Hf O O Ge O O O O Ge O Ge Ge O Gd Gd O O Ge O O O O Ge O", "tags": "11111001100110100000000001110111011111111100100110011011011010110000000121211111112121121212121212212222112111111121222221222111221221112222122211111111111111111111111", "positions_angstrom": [[1.546, 0.306, 11.572], [10.596, 1.673, 15.705], [8.758, 7.794, 12.76], [0.309, 7.474, 11.078], [4.07, 10.39, 10.301], [8.188, 0.898, 6.693], [1.486, 5.811, 5.044], [4.109, 9.914, 11.861], [5.44, 5.741, 12.435], [5.612, 6.841, 7.041], [10.018, 4.666, 8.304], [8.214, 3.534, 9.432], [1.167, 5.334, 12.306], [2.063, 1.444, 7.664], [8.739, 8.856, 10.3], [3.98, 1.221, 5.716], [5.26, 0.381, 6.286], [0.76, 6.857, 7.36], [5.217, 0.581, 7.887], [10.128, 4.132, 5.797], [8.543, 2.496, 7.02], [6.962, 6.324, 7.839], [1.515, 7.2, 5.954], [6.756, 0.891, 5.881], [4.861, 9.972, 8.995], [5.842, 4.172, 12.568], [9.44, 2.683, 10.105], [10.342, 4.429, 12.539], [9.312, 0.175, 5.719], [8.203, 1.526, 13.928], [1.565, 5.679, 9.634], [7.036, 4.11, 11.501], [3.102, 7.544, 6.167], [3.909, 0.971, 18.412], [4.521, 9.601, 16.446], [2.529, 9.669, 12.2], [6.281, 9.435, 9.59], [3.641, 2.064, 12.564], [1.276, 10.448, 10.005], [10.378, 1.848, 9.059], [7.776, 2.801, 16.255], [10.456, 0.612, 16.87], [1.259, 4.335, 5.758], [4.125, 8.691, 8.302], [6.444, 3.598, 13.968], [7.865, 5.227, 6.974], [2.407, 1.551, 6.034], [8.566, 6.135, 10.646], [1.493, 6.369, 11.089], [0.943, 5.465, 8.181], [9.067, 4.085, 7.053], [7.758, 9.144, 9.026], [1.215, 2.472, 19.942], [0.387, 9.993, 7.583], [9.18, 7.56, 11.196], [9.178, 5.197, 13.362], [1.448, 0.438, 5.338], [8.852, 1.655, 11.231], [6.656, 7.555, 18.126], [7.754, 7.709, 8.272], [2.382, 1.721, 11.557], [8.077, 10.421, 8.038], [7.617, 4.867, 10.211], [7.127, 2.386, 14.845], [0.643, 8.482, 5.401], [5.111, 9.277, 5.962], [0.287, 9.986, 5.96], [4.492, 8.036, 6.845], [2.027, 2.975, 5.3], [0.948, 0.635, 8.585], [1.867, 4.512, 7.261], [2.98, 6.916, 11.376], [8.957, 9.566, 22.387], [9.19, 2.481, 20.113], [5.076, 9.559, 23.874], [5.896, 1.346, 15.159], [10.521, 0.787, 19.818], [2.697, 2.618, 16.597], [0.264, 0.355, 12.589], [1.571, 2.958, 15.142], [6.535, 6.068, 20.177], [5.324, 7.784, 19.848], [1.122, 0.805, 23.484], [2.77, 5.957, 18.544], [7.842, 0.817, 22.104], [9.238, 6.066, 20.283], [9.435, 6.903, 15.663], [6.373, 0.812, 23.498], [7.933, 6.017, 18.734], [3.714, 6.05, 22.393], [4.036, 9.543, 20.257], [2.267, 9.552, 23.912], [9.203, 4.369, 18.333], [5.076, 6.054, 23.875], [3.982, 6.047, 20.275], [2.268, 6.05, 23.912], [1.48, 7.796, 15.117], [7.521, 6.066, 23.926], [2.271, 2.551, 23.911], [1.252, 6.169, 19.968], [5.126, 4.31, 21.91], [1.124, 7.803, 23.489], [5.122, 0.807, 21.912], [1.123, 4.303, 23.488], [2.734, 2.67, 18.541], [6.511, 2.542, 19.847], [5.079, 2.562, 23.867], [7.189, 9.447, 16.409], [7.854, 2.759, 18.282], [10.601, 7.828, 19.797], [10.556, 3.007, 13.365], [5.299, 0.848, 19.807], [3.435, 6.14, 16.544], [10.62, 4.293, 19.768], [10.369, 0.817, 21.9], [3.984, 4.3, 18.44], [10.373, 7.811, 21.905], [5.126, 7.802, 21.915], [10.326, 9.566, 23.858], [6.373, 4.312, 23.5], [8.959, 6.066, 22.393], [1.201, 7.604, 17.813], [7.844, 7.814, 22.107], [7.522, 2.564, 23.92], [7.519, 9.564, 23.917], [9.147, 9.639, 20.168], [5.386, 4.296, 19.849], [6.481, 9.541, 19.741], [2.595, 0.802, 22.096], [10.327, 6.06, 23.866], [1.467, 4.367, 18.268], [8.957, 2.567, 22.389], [3.712, 9.553, 22.395], [1.175, 9.516, 19.846], [7.88, 9.396, 18.341], [4.01, 7.675, 18.359], [10.371, 4.314, 21.904], [2.6, 7.801, 22.103], [7.844, 4.319, 22.109], [2.596, 4.302, 22.098], [4.02, 2.587, 20.319], [10.33, 2.562, 23.86], [6.375, 7.81, 23.502], [3.712, 2.554, 22.39], [6.917, 6.723, 14.765], [6.534, 0.894, 17.978], [4.29, 7.013, 12.502], [4.595, 0.734, 12.653], [9.164, 7.78, 18.305], [10.286, 9.593, 16.346], [6.706, 4.46, 18.228], [2.454, 6.341, 15.128], [4.98, 8.594, 12.214], [9.538, 1.581, 12.844], [8.514, 6.686, 14.132], [6.532, 5.525, 9.193], [2.838, 9.572, 18.262], [5.42, 7.524, 16.184], [9.207, 0.781, 17.989], [3.832, 6.967, 14.187], [5.902, 0.176, 16.431], [1.179, 0.768, 17.954], [2.954, 2.38, 13.956], [10.125, 3.849, 11.03], [1.496, 4.926, 14.915], [0.207, 7.892, 16.336], [4.556, 3.308, 12.086]]}, "run_times": ["melt and quench of 2 cells with the learned potential PET-MAD, 64 runs (167 atoms): 2,115 to 6,260 s each on 4 vCPUs (AMD EPYC, Intel Xeon).", "r²SCAN relaxation in VASP, 127 runs (167 atoms): 898 to 16,058 s each on 16 vCPUs (AMD EPYC, Intel Xeon).", "HSE06 single point in VASP, 4 runs (167 atoms): 1,691 to 2,529 s each on 16 vCPUs (AMD EPYC).", "r²SCAN relaxation in VASP, with no result as it passed its time limit: 24,004 s on 16 vCPUs (AMD EPYC)."]}